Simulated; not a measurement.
{"formula": "CrCo3P4", "space_group": "Pm", "property": "surface energy and work function", "of": {"face": "(1 0 -1)", "terminations": ["P, with CrCoP at 0.69 Å beneath it as cut", "P, with P at 0.53 Å and 2 Co at 0.65 Å beneath it as cut"]}, "method": {"name": "r²SCAN on a slab", "program": "dft", "known_error": "In our r²SCAN tests on four faces of Fe and Ni, work functions were 0.25 to 1.0 eV too low, and Fe's mean surface energy matched measurement; other magnets' are untested."}, "notes": ["The slab was started in the crystal's magnetic order, and no other was tried at the face.", "The surface stress is rough: in our test on one face of a metal, it went from 0.8 to 1.9 N/m with the mesh and the thickness.", "The moments are sizes, for each element's outermost atoms, however deep those lie. Each is within a sphere whose radius is about 0.4 of its atom's shortest bond, so a change in that bond at the face changes the value by that alone.", "The cut breaks 16.5 Co–P (2.23 to 2.38 Å), 8.3 Cr–P (2.31 Å), 4.1 Co–Co (2.58 Å) and 4.1 Cr–Co (2.63 Å) bonds per nm², besides 8.3 P–P (2.64 Å) contacts, for the two new faces together.", "The slab's two sides differ, so its energy and stress are their means, and any pair of numbers is in the order of the terminations.", "The slab is bare and stoichiometric. A learned potential (PET-OMat) chose its cut and starting positions, from which r²SCAN relaxed it, with its middle held. A reconstruction may have been missed, and no other thickness was tried.", "The remaining notes are on the crystal's structure and ground state.", "r²SCAN puts the magnetic metals Cr, Fe and Co too low in energy beside many of their compounds, so one that has been made can seem unstable, most of all where that element is among its competing phases."], "caution": "The crystal's structure or ground state is in some doubt; see the notes after the results.", "structure": {"cell": {"a": 5.082, "b": 3.19, "c": 5.669, "beta": 90.32}, "sites": [["Cr", "1a", 0, 0, 0], ["Co", "1a", 0.4966, 0, 0.1077], ["Co", "1b", 0.4976, 0.5, 0.5134], ["Co", "1b", 0.9989, 0.5, 0.6007], ["P", "1a", 0.182, 0, 0.3796], ["P", "1a", 0.6908, 0, 0.7262], ["P", "1b", 0.3072, 0.5, 0.8812], ["P", "1b", 0.7997, 0.5, 0.2341]], "relaxed_in": "r²SCAN", "starting_structure": "a calculated one, made by putting other elements into a structure from the Materials Project or the Crystallography Open Database and relaxing it with the learned potential PET-OMat", "slab": {"atoms": 48, "thickness_A": 11.4, "surface_cell": {"a": 6.38, "b": 7.59, "gamma": 90.0}}}, "values": {"mean_surface_energy_J_per_m2": 1.44, "work_function_eV": [4.98, 5.36], "mean_tensile_surface_stress_averaged_over_directions_N_per_m": 2.5, "outer_atoms_move_out_from_slab_middle_A": [{"P": -0.03}, {"P": -0.05}], "moment_within_spheres_of_topmost_atoms_μB": [{"Cr": 2.96}, {"Cr": 1.32}], "their_moment_within_spheres_in_the_crystal_μB": [{"Cr": 0.73}, {"Cr": 0.73}]}, "ground_state": {"method": "r²SCAN", "program": "dft", "energy_above_hull_meV_per_atom": 21, "magnetic_order": "antiferromagnetic"}, "notes_on_the_results": {"notes": ["The remaining notes are on the crystal's structure and ground state.", "Only some starts reach its moments, and DFT often gives such a metal moments that the real one lacks, so this one's may not be real."]}, "run_times": {"this_property": ["The learned potential PET-OMat, first guess at the structure, which DFT may not use (16 atoms): 12 s on 4 vCPUs (AMD EPYC).", "The learned potential PET-OMat, screening and relaxations of candidate slabs, 4 runs: from 2.6 min (at most 96 atoms, 1 face) to 4.6 min (at most 96 atoms, 13 faces) on 16 vCPUs (AMD EPYC), summing to 13 min.", "r²SCAN relaxation in a fixed cell, 4 runs (spin-polarised, cell with vacuum): from 2.7 min (32 atoms, 36 k-points, 7 steps) to 7.8 min (64 atoms, 24 k-points, 5 steps) on 16 vCPUs (Intel Xeon), summing to 18 min.", "r²SCAN single point, 7 runs (spin-polarised): from 1.9 min (32 atoms, 81 k-points, cell with vacuum) to 8.2 min (64 atoms, 54 k-points, cell with vacuum) on 16 vCPUs, summing to 28 min.", "Together these used 16 vCPU-hours.", "These runs were for 4 cuts of its faces together."]}}